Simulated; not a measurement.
{"series": "Responses to fields and strains: GaN with 4 Zn on cation sites and 2 X on cation sites, in a cell of 48 formula units, stress-free", "what_changes": "the element X", "about": "These values are gathered from the members' own records, and the series may have further members that aren't given here. A pair of members is compared in the methods that have both. The methods disagree on it if two put it in opposite orders, each by more than any stated margin, and it's otherwise too close to tell if one is within that margin. Signs are counted likewise. A percentage is null where the mean size is within the margin. Agreement between methods doesn't show that they're right.", "quantities": [{"quantity": "the wurtzite phase's static permittivity along c", "methods_and_checks": ["DFT, for one domain at 0 K, from structures that the learned potential PET-MAD proposed. Each functional has its own relaxations. Against measurements, the static permittivity of stress-free cells in r²SCAN+rVV10 had errors of +0 to +1% (2 values) in GaN."], "members": [{"member": "Nb", "r²SCAN+rVV10": 11.44, "r²SCAN": 11.54, "PBEsol": 12.19, "LDA": 11.69, "HSE06": 11.16}, {"member": "Ta", "r²SCAN+rVV10": 11.17, "r²SCAN": 11.27, "PBEsol": 11.9, "LDA": 11.41, "HSE06": 10.91}], "agreement": {"margin": 0.05, "all methods": {"on_each_member's_sign": {"agree": 2, "disagree": 0}, "on_each_pair's_order": {"agree": 1, "disagree": 0}}, "r²SCAN against r²SCAN+rVV10": {"on_each_member's_sign": {"agree": 2, "disagree": 0}, "on_each_pair's_order": {"agree": 1, "disagree": 0}, "mean_difference": 0.1, "mean_absolute_difference_as_percent_of_the_mean_size": 0.9, "mean_absolute_difference_in_changes_between_members_as_percent_of_their_mean_size": 0.0}, "PBEsol against r²SCAN+rVV10": {"on_each_member's_sign": {"agree": 2, "disagree": 0}, "on_each_pair's_order": {"agree": 1, "disagree": 0}, "mean_difference": 0.74, "mean_absolute_difference_as_percent_of_the_mean_size": 6.5, "mean_absolute_difference_in_changes_between_members_as_percent_of_their_mean_size": 7.4}, "LDA against r²SCAN+rVV10": {"on_each_member's_sign": {"agree": 2, "disagree": 0}, "on_each_pair's_order": {"agree": 1, "disagree": 0}, "mean_difference": 0.245, "mean_absolute_difference_as_percent_of_the_mean_size": 2.2, "mean_absolute_difference_in_changes_between_members_as_percent_of_their_mean_size": 3.7}, "HSE06 against r²SCAN+rVV10": {"on_each_member's_sign": {"agree": 2, "disagree": 0}, "on_each_pair's_order": {"agree": 1, "disagree": 0}, "mean_difference": -0.27, "mean_absolute_difference_as_percent_of_the_mean_size": 2.4, "mean_absolute_difference_in_changes_between_members_as_percent_of_their_mean_size": 7.4}}}, {"quantity": "the wurtzite phase's e33, in C/m²", "methods_and_checks": ["DFT, for one domain at 0 K, from structures that the learned potential PET-MAD proposed. Each functional has its own relaxations. This quantity wasn't checked against measurements in GaN."], "members": [{"member": "Nb", "r²SCAN+rVV10": 0.87, "r²SCAN": 0.8, "PBEsol": 0.83, "LDA": 0.91, "HSE06": 0.82}, {"member": "Ta", "r²SCAN+rVV10": 0.86, "r²SCAN": 0.79, "PBEsol": 0.82, "LDA": 0.89, "HSE06": 0.83}], "agreement": {"margin": 0.015, "all methods": {"on_each_member's_sign": {"agree": 2, "disagree": 0}, "on_each_pair's_order": {"agree": 0, "disagree": 0, "too_close_to_tell": 1}}, "r²SCAN against r²SCAN+rVV10": {"on_each_member's_sign": {"agree": 2, "disagree": 0}, "on_each_pair's_order": {"agree": 0, "disagree": 0, "too_close_to_tell": 1}, "mean_difference": -0.07, "mean_absolute_difference_as_percent_of_the_mean_size": 8.1, "mean_absolute_difference_in_changes_between_members_as_percent_of_their_mean_size": null}, "PBEsol against r²SCAN+rVV10": {"on_each_member's_sign": {"agree": 2, "disagree": 0}, "on_each_pair's_order": {"agree": 0, "disagree": 0, "too_close_to_tell": 1}, "mean_difference": -0.04, "mean_absolute_difference_as_percent_of_the_mean_size": 4.6, "mean_absolute_difference_in_changes_between_members_as_percent_of_their_mean_size": null}, "LDA against r²SCAN+rVV10": {"on_each_member's_sign": {"agree": 2, "disagree": 0}, "on_each_pair's_order": {"agree": 0, "disagree": 0, "too_close_to_tell": 1}, "mean_difference": 0.035, "mean_absolute_difference_as_percent_of_the_mean_size": 4.0, "mean_absolute_difference_in_changes_between_members_as_percent_of_their_mean_size": null}, "HSE06 against r²SCAN+rVV10": {"on_each_member's_sign": {"agree": 2, "disagree": 0}, "on_each_pair's_order": {"agree": 0, "disagree": 0, "too_close_to_tell": 1}, "mean_difference": -0.04, "mean_absolute_difference_as_percent_of_the_mean_size": 4.6, "mean_absolute_difference_in_changes_between_members_as_percent_of_their_mean_size": null}}}, {"quantity": "the wurtzite phase's d33 with its plane clamped, in pm/V", "methods_and_checks": ["DFT, for one domain at 0 K, from structures that the learned potential PET-MAD proposed. Each functional has its own relaxations. This quantity wasn't checked against measurements in GaN."], "members": [{"member": "Nb", "r²SCAN+rVV10": 2.36, "r²SCAN": 2.19, "PBEsol": 2.4, "LDA": 2.45, "HSE06": 2.25}, {"member": "Ta", "r²SCAN+rVV10": 2.32, "r²SCAN": 2.16, "PBEsol": 2.35, "LDA": 2.39, "HSE06": 2.25}], "agreement": {"margin": 0.05, "all methods": {"on_each_member's_sign": {"agree": 2, "disagree": 0}, "on_each_pair's_order": {"agree": 0, "disagree": 0, "too_close_to_tell": 1}}, "r²SCAN against r²SCAN+rVV10": {"on_each_member's_sign": {"agree": 2, "disagree": 0}, "on_each_pair's_order": {"agree": 0, "disagree": 0, "too_close_to_tell": 1}, "mean_difference": -0.165, "mean_absolute_difference_as_percent_of_the_mean_size": 7.1, "mean_absolute_difference_in_changes_between_members_as_percent_of_their_mean_size": null}, "PBEsol against r²SCAN+rVV10": {"on_each_member's_sign": {"agree": 2, "disagree": 0}, "on_each_pair's_order": {"agree": 0, "disagree": 0, "too_close_to_tell": 1}, "mean_difference": 0.035, "mean_absolute_difference_as_percent_of_the_mean_size": 1.5, "mean_absolute_difference_in_changes_between_members_as_percent_of_their_mean_size": null}, "LDA against r²SCAN+rVV10": {"on_each_member's_sign": {"agree": 2, "disagree": 0}, "on_each_pair's_order": {"agree": 0, "disagree": 0, "too_close_to_tell": 1}, "mean_difference": 0.08, "mean_absolute_difference_as_percent_of_the_mean_size": 3.4, "mean_absolute_difference_in_changes_between_members_as_percent_of_their_mean_size": null}, "HSE06 against r²SCAN+rVV10": {"on_each_member's_sign": {"agree": 2, "disagree": 0}, "on_each_pair's_order": {"agree": 0, "disagree": 0, "too_close_to_tell": 1}, "mean_difference": -0.09, "mean_absolute_difference_as_percent_of_the_mean_size": 3.8, "mean_absolute_difference_in_changes_between_members_as_percent_of_their_mean_size": null}}}, {"quantity": "the wurtzite phase's thickness coupling kt², in %", "methods_and_checks": ["DFT, for one domain at 0 K, from structures that the learned potential PET-MAD proposed. Each functional has its own relaxations. This quantity wasn't checked against measurements in GaN."], "members": [{"member": "Nb", "r²SCAN+rVV10": 2.0, "r²SCAN": 1.7, "PBEsol": 1.8, "LDA": 2.1, "HSE06": 1.8}, {"member": "Ta", "r²SCAN+rVV10": 2.0, "r²SCAN": 1.7, "PBEsol": 1.8, "LDA": 2.1, "HSE06": 1.9}], "agreement": {"margin": 0.15, "all methods": {"on_each_member's_sign": {"agree": 2, "disagree": 0}, "on_each_pair's_order": {"agree": 0, "disagree": 0, "too_close_to_tell": 1}}, "r²SCAN against r²SCAN+rVV10": {"on_each_member's_sign": {"agree": 2, "disagree": 0}, "on_each_pair's_order": {"agree": 0, "disagree": 0, "too_close_to_tell": 1}, "mean_difference": -0.3, "mean_absolute_difference_as_percent_of_the_mean_size": 15.0, "mean_absolute_difference_in_changes_between_members_as_percent_of_their_mean_size": null}, "PBEsol against r²SCAN+rVV10": {"on_each_member's_sign": {"agree": 2, "disagree": 0}, "on_each_pair's_order": {"agree": 0, "disagree": 0, "too_close_to_tell": 1}, "mean_difference": -0.2, "mean_absolute_difference_as_percent_of_the_mean_size": 10.0, "mean_absolute_difference_in_changes_between_members_as_percent_of_their_mean_size": null}, "LDA against r²SCAN+rVV10": {"on_each_member's_sign": {"agree": 2, "disagree": 0}, "on_each_pair's_order": {"agree": 0, "disagree": 0, "too_close_to_tell": 1}, "mean_difference": 0.1, "mean_absolute_difference_as_percent_of_the_mean_size": 5.0, "mean_absolute_difference_in_changes_between_members_as_percent_of_their_mean_size": null}, "HSE06 against r²SCAN+rVV10": {"on_each_member's_sign": {"agree": 2, "disagree": 0}, "on_each_pair's_order": {"agree": 0, "disagree": 0, "too_close_to_tell": 1}, "mean_difference": -0.15, "mean_absolute_difference_as_percent_of_the_mean_size": 7.5, "mean_absolute_difference_in_changes_between_members_as_percent_of_their_mean_size": null}}}, {"quantity": "the wurtzite phase's C33, in GPa", "methods_and_checks": ["DFT, for one domain at 0 K, from structures that the learned potential PET-MAD proposed. Each functional has its own relaxations. Against measurements, the stiffness of stress-free cells in r²SCAN+rVV10 had errors of −2 to +5% (5 values) in GaN."], "members": [{"member": "Nb", "r²SCAN+rVV10": 368.0, "r²SCAN": 364.0, "PBEsol": 348.0, "LDA": 372.0, "HSE06": 365.0}, {"member": "Ta", "r²SCAN+rVV10": 370.0, "r²SCAN": 366.0, "PBEsol": 350.0, "LDA": 374.0, "HSE06": 366.0}], "agreement": {"margin": 1.5, "all methods": {"on_each_member's_sign": {"agree": 2, "disagree": 0}, "on_each_pair's_order": {"agree": 0, "disagree": 0, "too_close_to_tell": 1}}, "r²SCAN against r²SCAN+rVV10": {"on_each_member's_sign": {"agree": 2, "disagree": 0}, "on_each_pair's_order": {"agree": 1, "disagree": 0}, "mean_difference": -4.0, "mean_absolute_difference_as_percent_of_the_mean_size": 1.1, "mean_absolute_difference_in_changes_between_members_as_percent_of_their_mean_size": 0.0}, "PBEsol against r²SCAN+rVV10": {"on_each_member's_sign": {"agree": 2, "disagree": 0}, "on_each_pair's_order": {"agree": 1, "disagree": 0}, "mean_difference": -20.0, "mean_absolute_difference_as_percent_of_the_mean_size": 5.4, "mean_absolute_difference_in_changes_between_members_as_percent_of_their_mean_size": 0.0}, "LDA against r²SCAN+rVV10": {"on_each_member's_sign": {"agree": 2, "disagree": 0}, "on_each_pair's_order": {"agree": 1, "disagree": 0}, "mean_difference": 4.0, "mean_absolute_difference_as_percent_of_the_mean_size": 1.1, "mean_absolute_difference_in_changes_between_members_as_percent_of_their_mean_size": 0.0}, "HSE06 against r²SCAN+rVV10": {"on_each_member's_sign": {"agree": 2, "disagree": 0}, "on_each_pair's_order": {"agree": 0, "disagree": 0, "too_close_to_tell": 1}, "mean_difference": -3.5, "mean_absolute_difference_as_percent_of_the_mean_size": 0.9, "mean_absolute_difference_in_changes_between_members_as_percent_of_their_mean_size": 50.0}}}]}